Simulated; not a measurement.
{"formula": "MgZr4Ir5", "space_group": "P4/mmm", "property": "Bader charges", "method": {"name": "r²SCAN, with Bader's analysis of the density", "program": "our DFT code", "known_error": "In our tests on over 100 crystals, our DFT code's and VASP's mean charges of an element differed by 0.01 e in the median, and by about 0.3 e at most, in perchlorates, where our DFT code's match a calculation with all the electrons."}, "notes": ["Sites are numbered by element in the order of the structure's list, and are given only where an element's atoms differ by 0.05 e or more.", "A Bader charge is not an oxidation state: in a salt it's usually smaller, and in an alloy it also counts how the atoms share the space.", "Our own script averages the atoms' charges, and gives any maximum of the density on a bond between two like atoms of a non-metal or metalloid to those atoms.", "Electrons between the atoms, as in an electride, count as an atom's unless the density has a maximum there.", "The values leave out spin–orbit coupling."], "structure": {"cell": {"a": 3.349, "c": 15.457}, "sites": [["Mg", "1a", 0, 0, 0], ["Zr", "2g", 0, 0, 0.1916], ["Zr", "2g", 0, 0, 0.3982], ["Ir", "1d", 0.5, 0.5, 0.5], ["Ir", "2h", 0.5, 0.5, 0.0986], ["Ir", "2h", 0.5, 0.5, 0.2978]], "relaxed_in": "r²SCAN", "starting_structure": "a calculated one from the Alexandria database"}, "values": {"mean_charges_e": {"Mg": 1.61, "Zr": 1.75, "Ir": -1.72}, "charges_of_unlike_sites_e": {"Ir1": -1.71, "Ir2": -1.77, "Ir3": -1.67}, "mean_basin_volumes_Å3": {"Mg": 5.3, "Zr": 12.4, "Ir": 23.7}}, "ground_state": {"method": "r²SCAN", "program": "our DFT code", "energy_above_hull_meV_per_atom": 87, "magnetic_order": "none"}, "run_times": {"this_property": ["Our DFT code, r²SCAN single point with Bader charges (10 atoms, 484 k-points): 34 s on 4 vCPUs (Intel Xeon)."]}}